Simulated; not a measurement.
{"formula": "Pb2V2O7", "space_group": "P2_1/c", "property": "Bader charges", "method": {"name": "r²SCAN, with Bader's analysis of the density", "program": "our DFT code", "known_error": "In our tests on over 100 crystals, our DFT code's and VASP's mean charges of an element differed by 0.01 e in the median, and by about 0.3 e at most, in perchlorates, where our DFT code's match a calculation with all the electrons."}, "notes": ["Sites are numbered by element in the order of the structure's list, and are given only where an element's atoms differ by 0.05 e or more.", "A Bader charge is not an oxidation state: in a salt it's usually smaller, and in an alloy it also counts how the atoms share the space.", "Our own script averages the atoms' charges, and gives any maximum of the density on a bond between two like atoms of a non-metal or metalloid to those atoms.", "The values leave out spin–orbit coupling.", "The remaining notes are on the crystal's structure and ground state.", "In our tests on thirteen oxides of pentavalent V, the gap in r²SCAN was from 13% narrower than the measured one to 30% wider, and more often wider."], "structure": {"cell": {"a": 7.126, "b": 7.177, "c": 13.462, "beta": 106.56}, "sites": [["Pb", "4e", 0.0541, 0.0944, 0.3686], ["Pb", "4e", 0.3314, 0.1817, 0.1572], ["V", "4e", 0.2034, 0.5601, 0.3908], ["V", "4e", 0.3837, 0.6793, 0.0844], ["O", "4e", 0.0019, 0.1921, 0.1604], ["O", "4e", 0.1544, 0.1211, 0.9603], ["O", "4e", 0.2151, 0.5023, 0.0485], ["O", "4e", 0.2736, 0.02, 0.7915], ["O", "4e", 0.2956, 0.673, 0.6559], ["O", "4e", 0.399, 0.09, 0.3464], ["O", "4e", 0.399, 0.7018, 0.4697]], "relaxed_in": "r²SCAN", "starting_structure": "a measured one from the Crystallography Open Database"}, "values": {"mean_charges_e": {"Pb": 1.53, "V": 2.23, "O": -1.08}, "charges_of_unlike_sites_e": {"O1": -1.11, "O2": -1.07, "O3": -1.12, "O4": -1.01, "O5": -1.02, "O6": -1.06, "O7": -1.13}, "mean_basin_volumes_Å3": {"Pb": 21.1, "V": 7.6, "O": 15.4}}, "ground_state": {"method": "r²SCAN", "program": "our DFT code", "energy_above_hull_meV_per_atom": 0, "magnetic_order": "none"}, "run_times": {"this_property": ["Our DFT code, r²SCAN single point with Bader charges (44 atoms, 72 k-points): 41 s on 16 vCPUs (AMD EPYC)."]}}